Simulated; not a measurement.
{"material": "amorphous SiO₂/largely crystalline HfO₂ with an oxide layer of 75% Mo and 25% V", "family": "dipole layers between amorphous silica and largely crystalline hafnia", "design": {"dopant": "V", "codopant": "Mo", "share": 75}, "added_cations_1e14_per_cm2": {"Mo": 5.44, "V": 1.81}, "method": "Learned potentials made this structure. NEP89 quenched the two films, and PET-MAD relaxed them, and then, with every mass set to 25 u, melted the middle of the stack at 5000 K, held it at 3200 K for 4.5 ps, cooled it to 1400 K in 9 ps and then to 100 K, and relaxed it. r²SCAN at 500 eV (PAW, Γ point, dipole correction) then relaxed it for up to 12 steps, towards 0.12 eV/Å. Atoms tagged 0 stayed where the potentials put them, and those tagged 2 moved as one body. The undoped stacks' and crystalline oxides' values were calculated beforehand in the DFT code, with the same PAW files. A threshold shift is the vacuum step of a blank, which is the same stack with a layer of HfO₂, less this stack's.", "check_against_measurements": "This method missed its check: for six elements, differences between mean shifts were 0.32 V off, where 0.25 was allowed and predicting no change gives 0.44. That supports a large change's direction, and not its size. The other quantities are unchecked. No measured shift was compared for Mo. No measured shift was compared for V.", "limits": "There is no silicon channel, gate metal or fixed charge, and the layer was put at the interface by hand. The potentials have no explicit long-range electrostatics. PET-MAD's energies favour large dipoles more than r²SCAN's do, so it probably exaggerates differences between layers. The slab's free faces can set its gap. The melt's height is fixed by an assumed volume for each oxide, which the added thickness mostly repeats.", "note": "This is one small glass. Its step scatters from glass to glass by 0.6 to 1.2 V, depending on the layer, so only the mean of many is a prediction. A state's shares are as the DFT code divides it among the atoms, and another division would give other shares.", "zero_of_the_shifts": "The blank only adds HfO₂ to HfO₂, which should shift nothing, yet its vacuum step lies 0.26 ± 0.05 V from that of the stack with no layer, for an unknown cause. So the zero of these shifts is unsure by about that much, and those from the blank were mostly more negative than the measured ones. This layer's mean shift is negative from the blank and positive from the stack with no layer, so the calculation doesn't show which way it moves a threshold.", "threshold_shift_of_all_cells_V": {"mean": -0.216, "standard_error": 0.086, "cells": 121, "mean_from_the_stack_with_no_layer": 0.033}, "r2SCAN": {"vacuum_step_hafnia_less_silica_eV": -1.298, "slab_gap_eV": 2.303, "highest_filled_state_shares": {"Si": 0.0, "O": 0.95, "Hf": 0.05, "Mo": 0.0, "V": 0.0}, "lowest_empty_state_shares": {"Si": 0.0, "O": 0.35, "Hf": 0.03, "Mo": 0.42, "V": 0.2}, "threshold_shift_V": -0.229, "largest_force_left_eV_per_angstrom": 0.1, "dopants": {"Mo": {"effective_coordination_number": 3.94, "oxygen_bond_angstrom": 1.784, "share_of_its_oxygens_on_Si": 0.08, "share_of_its_oxygens_on_Hf": 0.56}, "V": {"effective_coordination_number": 3.52, "oxygen_bond_angstrom": 1.692, "share_of_its_oxygens_on_Si": 0.12, "share_of_its_oxygens_on_Hf": 0.25}}, "Si_O_Si_bridges": 46, "oxygens_on_one_Si": 4, "O_O_bonds": 0}, "structure_from_the_learned_potentials": {"cell_angstrom": [10.5, 10.5, 31.0], "elements": "Si Si O O Si O Si O Si Si O O O O O O Si O O Si O O Si O O O O O Si O O O O Si O O Si Si O O Si O Si Si O O Si Si O O O O O O Si O O O O O O O Si O O Si O Si Si O O Si O O O Hf Hf O Hf Hf O Hf Hf O O O O O O Hf O O O O O O O O O Hf Hf O O O Hf Hf O O O Hf O O O O Hf O Hf O O Hf Hf O Hf Hf Hf Hf O O O O O Hf O Hf O O O O O Hf O O O Hf O Mo O Mo Mo O Mo O V O Mo O V O O O O O O O Mo O O O O O O O O O O", "tags": "1010111100011110001000011011000000011001111000111010100111000110000100011122122211121221221112212221211211121222212111221211212111222211212111221111111111111111111111111111111", "positions_angstrom": [[0.184, 4.929, 11.126], [3.743, 7.962, 6.372], [9.031, 7.639, 13.265], [6.683, 7.696, 8.267], [8.58, 6.069, 13.214], [1.329, 8.014, 9.607], [6.412, 9.983, 12.202], [2.69, 5.61, 9.365], [7.82, 4.75, 7.425], [2.595, 2.684, 7.702], [5.491, 1.182, 6.539], [2.594, 0.033, 12.528], [6.301, 3.812, 15.971], [7.004, 3.252, 13.384], [6.205, 9.973, 10.584], [7.615, 5.301, 8.944], [2.109, 6.927, 8.682], [10.08, 1.79, 8.538], [5.964, 6.863, 10.605], [6.416, 6.373, 9.152], [4.412, 10.348, 8.501], [3.906, 3.559, 8.021], [4.159, 0.345, 6.964], [8.022, 10.117, 12.508], [6.136, 8.504, 12.742], [9.396, 4.462, 7.262], [3.087, 2.453, 12.353], [4.184, 1.111, 10.615], [6.806, 7.455, 6.656], [1.114, 6.364, 7.55], [6.284, 1.548, 9.035], [2.072, 2.208, 9.138], [2.573, 7.153, 5.52], [4.028, 4.717, 9.142], [5.128, 5.672, 8.489], [10.467, 3.528, 10.352], [10.216, 7.737, 9.691], [6.64, 1.864, 7.47], [7.368, 5.939, 6.4], [1.713, 4.758, 11.739], [1.026, 0.5, 12.474], [9.649, 5.186, 12.355], [9.23, 9.003, 12.385], [9.496, 8.738, 6.728], [3.752, 9.564, 6.072], [1.523, 3.654, 7.028], [3.842, 1.028, 12.177], [0.565, 2.132, 9.779], [4.193, 4.182, 10.68], [0.493, 5.216, 5.332], [7.044, 6.035, 12.695], [6.892, 3.44, 7.192], [0.711, 1.594, 13.649], [9.544, 8.254, 8.289], [1.056, 6.641, 5.958], [10.291, 6.138, 10.088], [9.408, 8.538, 10.834], [0.606, 1.061, 10.998], [3.296, 7.754, 7.937], [2.926, 1.389, 6.811], [8.011, 1.134, 7.072], [0.104, 9.714, 12.848], [3.169, 4.016, 11.958], [10.473, 7.84, 5.775], [5.292, 7.533, 6.04], [9.605, 1.288, 7.044], [10.063, 10.273, 6.662], [5.297, 0.46, 9.686], [0.107, 3.94, 6.324], [7.954, 8.522, 6.185], [10.096, 2.412, 5.936], [5.872, 7.023, 12.204], [8.862, 9.638, 21.389], [4.365, 7.327, 20.219], [1.886, 4.08, 23.851], [8.606, 0.579, 25.233], [7.488, 3.948, 21.416], [4.604, 7.584, 23.657], [3.359, 0.581, 25.242], [6.02, 2.33, 24.132], [3.428, 5.856, 22.095], [0.244, 5.828, 20.339], [0.197, 2.12, 15.416], [9.857, 4.083, 23.646], [0.588, 0.684, 19.853], [9.856, 0.582, 23.65], [4.655, 2.334, 25.609], [10.398, 0.51, 16.647], [4.605, 0.584, 23.654], [0.773, 5.831, 24.132], [6.757, 8.084, 19.904], [2.887, 6.674, 17.809], [3.574, 2.353, 21.623], [9.854, 7.582, 23.647], [1.885, 7.583, 23.852], [10.23, 2.942, 18.214], [9.903, 2.333, 25.606], [7.463, 9.332, 25.656], [7.463, 5.827, 25.661], [1.827, 0.409, 17.938], [6.02, 9.331, 24.134], [1.521, 7.465, 20.315], [3.269, 4.591, 15.818], [2.212, 2.331, 25.668], [7.76, 7.752, 21.646], [2.577, 0.736, 21.274], [1.059, 2.288, 21.985], [2.214, 9.332, 25.667], [2.564, 9.712, 16.526], [3.358, 7.581, 25.244], [7.135, 0.581, 23.841], [4.605, 4.088, 23.657], [1.885, 0.581, 23.854], [5.584, 5.659, 17.998], [0.772, 2.33, 24.136], [8.66, 2.071, 21.081], [7.433, 0.592, 21.666], [0.914, 5.633, 22.131], [9.904, 9.327, 25.607], [8.609, 7.577, 25.233], [0.04, 9.094, 20.279], [7.462, 2.328, 25.655], [10.422, 2.58, 20.36], [2.875, 7.692, 21.786], [0.771, 9.33, 24.135], [1.77, 7.987, 16.747], [7.135, 4.081, 23.842], [4.788, 9.194, 18.356], [5.281, 0.511, 12.829], [4.641, 2.876, 17.735], [7.132, 7.579, 23.849], [3.358, 4.081, 25.243], [9.904, 5.828, 25.604], [8.608, 4.078, 25.231], [6.989, 5.859, 21.934], [6.588, 3.861, 19.63], [4.655, 5.832, 25.618], [6.234, 0.341, 20.039], [2.212, 5.832, 25.663], [2.642, 4.09, 21.721], [9.246, 4.428, 20.49], [3.796, 4.512, 13.361], [4.657, 9.333, 25.613], [6.018, 5.828, 24.14], [4.363, 6.796, 12.782], [5.367, 9.257, 19.931], [8.18, 4.657, 17.469], [9.914, 4.477, 17.388], [6.389, 3.42, 17.856], [8.929, 9.366, 18.617], [9.326, 9.48, 16.917], [8.767, 2.493, 15.296], [7.598, 3.701, 14.77], [3.089, 0.775, 19.357], [3.811, 6.041, 14.436], [7.908, 9.628, 16.034], [3.538, 2.966, 16.267], [0.233, 4.186, 15.828], [1.299, 9.42, 21.927], [3.853, 9.503, 21.205], [10.282, 8.086, 16.218], [3.738, 4.651, 19.782], [6.393, 9.267, 22.096], [1.336, 4.061, 20.106], [4.182, 6.072, 18.911], [5.197, 6.407, 15.296], [1.953, 2.127, 16.663], [6.404, 2.352, 22.083], [9.399, 7.326, 20.535], [8.467, 5.276, 14.637], [0.984, 9.074, 18.384], [0.187, 5.872, 18.156], [2.434, 7.071, 14.985], [4.125, 2.148, 15.06], [7.283, 2.006, 17.812]]}, "structure_after_r2SCAN": {"cell_angstrom": [10.5, 10.5, 31.0], "elements": "Si Si O O Si O Si O Si Si O O O O O O Si O O Si O O Si O O O O O Si O O O O Si O O Si Si O O Si O Si Si O O Si Si O O O O O O Si O O O O O O O Si O O Si O Si Si O O Si O O O Hf Hf O Hf Hf O Hf Hf O O O O O O Hf O O O O O O O O O Hf Hf O O O Hf Hf O O O Hf O O O O Hf O Hf O O Hf Hf O Hf Hf Hf Hf O O O O O Hf O Hf O O O O O Hf O O O Hf O Mo O Mo Mo O Mo O V O Mo O V O O O O O O O Mo O O O O O O O O O O", "tags": "1010111100011110001000011011000000011001111000111010100111000110000100011122122211121221221112212221211211121222212111221211212111222211212111221111111111111111111111111111111", "positions_angstrom": [[0.226, 4.939, 11.101], [3.743, 7.962, 6.372], [9.104, 7.691, 13.264], [6.683, 7.696, 8.267], [8.691, 6.117, 13.222], [1.344, 8.032, 9.599], [6.446, 9.976, 12.181], [2.688, 5.608, 9.361], [7.82, 4.75, 7.425], [2.595, 2.684, 7.702], [5.491, 1.182, 6.539], [2.64, 0.026, 12.494], [6.69, 3.882, 16.102], [7.324, 3.27, 13.534], [6.205, 9.952, 10.57], [7.615, 5.301, 8.944], [2.109, 6.927, 8.682], [10.08, 1.79, 8.538], [6.032, 6.845, 10.625], [6.416, 6.373, 9.152], [4.412, 10.348, 8.501], [3.906, 3.559, 8.021], [4.159, 0.345, 6.964], [8.051, 10.136, 12.474], [6.19, 8.498, 12.735], [9.396, 4.462, 7.262], [3.169, 2.455, 12.382], [4.209, 1.128, 10.603], [6.806, 7.455, 6.656], [1.114, 6.364, 7.55], [6.284, 1.548, 9.035], [2.072, 2.208, 9.138], [2.573, 7.153, 5.52], [4.028, 4.717, 9.142], [5.128, 5.672, 8.489], [10.474, 3.552, 10.319], [10.235, 7.746, 9.683], [6.64, 1.864, 7.47], [7.368, 5.939, 6.4], [1.742, 4.732, 11.724], [1.084, 0.53, 12.486], [9.717, 5.222, 12.338], [9.276, 9.045, 12.371], [9.496, 8.738, 6.728], [3.752, 9.564, 6.072], [1.523, 3.654, 7.028], [3.888, 1.024, 12.162], [0.567, 2.146, 9.776], [4.212, 4.207, 10.694], [0.493, 5.216, 5.332], [7.148, 6.038, 12.737], [6.892, 3.44, 7.192], [0.88, 1.592, 13.712], [9.544, 8.254, 8.289], [1.056, 6.641, 5.958], [10.328, 6.149, 10.069], [9.447, 8.558, 10.829], [0.628, 1.118, 11.034], [3.296, 7.754, 7.937], [2.926, 1.389, 6.811], [8.011, 1.134, 7.072], [0.136, 9.768, 12.843], [3.203, 4.026, 11.986], [10.473, 7.84, 5.775], [5.292, 7.533, 6.04], [9.605, 1.288, 7.044], [10.063, 10.273, 6.662], [5.308, 0.453, 9.678], [0.107, 3.94, 6.324], [7.954, 8.522, 6.185], [10.096, 2.412, 5.936], [5.967, 7.002, 12.221], [9.279, 9.762, 21.488], [4.807, 7.43, 20.339], [2.266, 4.215, 23.922], [8.985, 0.714, 25.304], [7.961, 4.073, 21.531], [4.984, 7.72, 23.729], [3.739, 0.716, 25.314], [6.4, 2.466, 24.204], [3.813, 5.978, 22.178], [0.68, 5.955, 20.389], [0.569, 2.192, 15.502], [10.236, 4.218, 23.718], [1.03, 0.81, 19.924], [10.235, 0.717, 23.722], [5.035, 2.469, 25.68], [10.794, 0.597, 16.739], [4.984, 0.72, 23.726], [1.152, 5.966, 24.204], [7.189, 8.195, 19.998], [3.334, 6.763, 17.928], [3.978, 2.457, 21.676], [10.234, 7.717, 23.719], [2.265, 7.718, 23.924], [10.7, 3.049, 18.258], [10.283, 2.469, 25.678], [7.843, 9.467, 25.728], [7.842, 5.962, 25.733], [2.242, 0.466, 17.995], [6.4, 9.466, 24.206], [1.948, 7.596, 20.388], [3.661, 4.617, 15.944], [2.592, 2.466, 25.74], [8.185, 7.882, 21.734], [2.984, 0.843, 21.317], [1.465, 2.44, 22.057], [2.593, 9.467, 25.739], [2.965, 9.707, 16.636], [3.737, 7.716, 25.316], [7.514, 0.716, 23.912], [4.985, 4.224, 23.728], [2.264, 0.716, 23.926], [6.041, 5.769, 18.101], [1.152, 2.466, 24.208], [9.116, 2.202, 21.206], [7.854, 0.73, 21.754], [1.292, 5.763, 22.198], [10.284, 9.462, 25.678], [8.988, 7.713, 25.305], [0.439, 9.213, 20.371], [7.841, 2.464, 25.727], [10.852, 2.709, 20.416], [3.283, 7.814, 21.873], [1.151, 9.465, 24.207], [2.123, 8.011, 16.902], [7.515, 4.216, 23.914], [5.225, 9.284, 18.461], [5.319, 0.501, 12.812], [5.081, 2.946, 17.859], [7.511, 7.714, 23.92], [3.737, 4.216, 25.315], [10.283, 5.964, 25.675], [8.988, 4.214, 25.303], [7.443, 5.985, 22.025], [7.037, 3.986, 19.753], [5.034, 5.967, 25.69], [6.684, 0.458, 20.112], [2.591, 5.967, 25.735], [3.052, 4.198, 21.806], [9.681, 4.546, 20.51], [3.737, 4.515, 13.432], [5.036, 9.469, 25.685], [6.397, 5.964, 24.212], [4.478, 6.722, 12.804], [5.802, 9.377, 20.036], [8.612, 4.737, 17.528], [10.352, 4.584, 17.444], [6.83, 3.531, 17.99], [9.323, 9.505, 18.755], [9.718, 9.571, 17.047], [9.156, 2.586, 15.432], [7.953, 3.764, 14.89], [3.515, 0.823, 19.404], [4.022, 6.03, 14.512], [8.291, 9.734, 16.183], [3.99, 3.003, 16.382], [0.628, 4.284, 15.866], [1.709, 9.556, 22.01], [4.279, 9.624, 21.294], [10.632, 8.165, 16.334], [4.198, 4.758, 19.894], [6.806, 9.403, 22.172], [1.776, 4.192, 20.168], [4.642, 6.177, 19.024], [5.487, 6.394, 15.243], [2.394, 2.153, 16.696], [6.835, 2.487, 22.156], [9.826, 7.444, 20.626], [8.707, 5.375, 14.676], [1.341, 9.166, 18.47], [0.632, 6.003, 18.187], [2.696, 7.081, 15.122], [4.62, 2.241, 15.161], [7.75, 2.133, 17.965]]}, "run_times": ["melt and quench of 2 cells with the learned potential PET-MAD, 64 runs (175 atoms): 3,344 to 6,126 s each on 4 vCPUs (AMD EPYC, Intel Xeon).", "r²SCAN relaxation, 128 runs (175 atoms): 108 to 1,922 s each on 16 vCPUs (AMD EPYC, Intel Xeon).", "HSE06 single point, 3 runs (175 atoms): 608 to 1,364 s each on 16 vCPUs (AMD EPYC, Intel Xeon)."]}